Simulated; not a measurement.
{"formula": "Ti2IBr3", "space_group": "Pmn2_1", "property": "band gap", "method": {"name": "HSE06, without phonons or spin–orbit coupling, but for the values that name the coupling", "program": "dft", "known_error": "In our tests on 44 magnetic insulators of 3d metals, HSE06 missed the measured gap, mostly an edge of absorption, by 0.7 eV on average, and was usually too wide."}, "notes": ["Whether the gap is direct is judged in the zone of the magnetic cell, which is twice as large as the crystal's primitive cell and folds its bands.", "Excitations within a partly filled d shell can absorb light far below this gap.", "That is with the moments along c, and is only an estimate, since a magnet's band edges may be other states in the two methods.", "The remaining notes are on the crystal's structure and ground state.", "r²SCAN+U+rVV10 can choose the wrong magnetic order, or give one to a crystal that really has none."], "caution": "The crystal's structure or ground state is in some doubt; see the notes after the results.", "structure": {"cell": {"a": 3.977, "b": 6.868, "c": 12.925}, "sites": [["Ti", "2a", 0, -0.0864, -0.0022], ["Ti", "2a", 0, 0.5801, 0.5], ["I", "2a", 0, 0.9181, 0.6344], ["Br", "2a", 0, 0.2517, 0.3832], ["Br", "2a", 0, 0.251, 0.8857], ["Br", "2a", 0, 0.5849, 0.1149]], "relaxed_in": "r²SCAN+U+rVV10 (U = 1.4 eV on Ti)", "starting_structure": "a calculated one from the Open Quantum Materials Database"}, "values": {"band_gap_eV": 2.56, "gap_type": "indirect", "least_direct_gap_eV": 2.64, "band_gap_with_spin_orbit_eV": 2.54, "sizes_of_the_largest_moments_within_atomic_spheres_μB": {"Ti": 1.61}}, "ground_state": {"method": "r²SCAN+U+rVV10", "program": "dft", "energy_above_hull_meV_per_atom": 11, "band_gap_eV": 2.08, "band_gap_with_spin_orbit_eV": 2.07, "magnetic_order": "antiferromagnetic"}, "notes_on_the_results": {"notes": ["The gap with spin–orbit coupling is HSE06's, less the 0.02 eV that the coupling takes from the gap in r²SCAN+U+rVV10 on this structure.", "The remaining notes are on the crystal's structure and ground state.", "The crystal's relaxation moved far from the starting structure."]}, "run_times": {"this_property": ["HSE06 single point with band energies, 2 runs (24 atoms, 12 k-points, bands at 6 k-points, spin-polarised): 1.8 to 3.0 min each on 32 vCPUs (Intel Xeon).", "PBEsol+U single point, 2 runs (24 atoms, 4 k-points, spin-polarised): 21 to 25 s each on 4 vCPUs (Intel Xeon).", "PBEsol+U search for the lowest filling of the orbitals (24 atoms, 4 k-points, spin-polarised, light settings): 6.6 min on 4 vCPUs (Intel Xeon).", "Together these used 3.0 vCPU-hours."]}}